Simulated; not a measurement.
{"formula": "BiU2N2", "space_group": "I4/mmm", "property": "relaxed structure and formation energy", "method": {"name": "r²SCAN", "program": "dft", "known_error": "On compounds of Pa to Cm in our tests, with or without rVV10, it missed over 50 measured formation enthalpies by 0.07 to 0.08 eV per atom and 147 volumes by 2.2% on average."}, "notes": ["A learned potential took the relaxation's first steps, and DFT finished it. No distortion of lower symmetry was looked for, except any that an order of spins or orbitals brings, so the crystal may be unstable against one.", "The values with spin–orbit coupling rest on a further run, with no atom moved and the spins started along c. All the others leave it out. With Pa to Cm we haven't tested the coupling's effect on the formation energy against measurement, and it can differ much between functionals and between programs.", "The hull is built from a list of measured and predicted phases of these elements, in the same method. Most of those were relaxed by a learned potential and then loosely by DFT, which in a few left the potential's cell as it was.", "In our tests the cohesive energies of Th to Cm missed by up to 1 eV per atom.", "Without spin–orbit coupling, which lowers free atoms of Tl, Pb, Bi and Po, the cohesive energy is too high.", "The states at the Fermi level are averaged over about 0.1 eV.", "The formation energy is relative to rhombohedral Bi, α-U and N₂ molecules.", "A partly filled 5f shell has several states in r²SCAN, and a calculation can end in one that is up to 0.1 eV per atom above the lowest, with another gap and another ranking of the magnetic orders. In our tests, r²SCAN's volumes for metals with moments on uranium ran from 4% too small to 7% too large. In our tests against measurement, r²SCAN bound U₂N₃ too strongly, by 0.12 to 0.15 eV per atom, though it had UN's formation energy right.", "The moments on uranium are the spins alone, without the orbital moment, which opposes the spin and is usually as large or larger. The real moments on uranium, and their order, may be quite different, and in many such metals they vanish.", "Uranium has no stable isotope, so this crystal is radioactive.", "DFT can miss strong correlation in the 5f bands of uranium, so the real states at the Fermi level may be quite different.", "r²SCAN can give a metal moments that are too large, or that the real one lacks, and can choose the wrong order."], "caution": "Some of these results are doubtful; see the notes after them.", "structure": {"cell": {"a": 3.933, "c": 12.626}, "sites": [["Bi", "2a", 0, 0, 0], ["U", "4e", 0, 0, 0.3386], ["N", "4d", 0, 0.5, 0.25]], "relaxed_in": "r²SCAN", "before_relaxation": {"source": "a measured one from the Crystallography Open Database", "space_group": "I4/mmm", "cell": {"a": 3.929, "c": 12.548}, "sites": [["Bi", "2a", 0, 0, 0], ["U", "4e", 0, 0, 0.344], ["N", "4d", 0, 0.5, 0.25]]}}, "values": {"formation_energy_eV_per_atom": -1.408, "energy_above_hull_meV_per_atom": 0, "cohesive_energy_eV_per_atom": 5.97, "band_gap_eV": 0.0, "states_at_fermi_level_per_eV_per_atom": 0.58, "unenhanced_sommerfeld_coefficient_mJ_per_K2_per_mol_of_atoms": 1.37, "density_g_per_cm3": 12.12, "volume_Å3_per_atom": 19.53, "magnetic_order": "ferromagnetic", "kind_of_order_is_decided_in_this_method": true, "net_moment_μB_per_formula_unit": 3.07, "formation_energy_with_spin_orbit_eV_per_atom": -1.47, "band_gap_with_spin_orbit_eV": 0.0, "states_at_fermi_level_with_spin_orbit_per_eV_per_atom": 0.6, "dimensions_of_bonding": 3, "is_polar": false, "nearest_neighbours_Å": {"U–N": 2.26, "Bi–U": 3.45}, "neighbours": {"Bi": "8 U at 3.45 Å", "U": "4 N at 2.26 Å, 4 Bi at 3.45 Å and 4 U at 3.57 Å", "N": "4 U at 2.26 Å"}, "shortest_distances_of_other_pairs_Å": {"Bi–Bi": 3.93}, "lowest_mixture_of_other_formulas": [{"formula": "BiU3N4", "space_group": "P4/mmm", "share_of_atoms": 0.8, "formation_energy_eV_per_atom": -1.497, "structure_is_from": "Alexandria"}, {"formula": "UBi", "space_group": "R-3m", "share_of_atoms": 0.2, "formation_energy_eV_per_atom": -0.424}], "energy_above_that_mixture_meV_per_atom": -126}, "measured": ["Measured at an unlisted temperature: a = 3.929 Å and c = 12.548 Å (Benz and Zachariasen, Acta Crystallographica B 26, 823, 1970; COD 2106250). The relaxed volume is 0.8% larger. In the measured cell, the relaxed fractional coordinates put every atom within 0.07 Å of its measured place.", "Measured: volume 19.37 Å³/atom (diffraction)."], "notes_on_the_results": {"notes": ["Through its 4 N, U shares edges with 4 U, and corners with 4 U (U–N–U 121°). That count leaves out Bi.", "Learned potentials relaxed some other structures of this formula and put them higher, and DFT didn't calculate them, so one may still be lower. Of those with another symmetry than this one, the nearest is in space group P-3m1, and is estimated to lie about 85 meV per atom higher.", "The relaxed crystal is itself among the listed phases, one from the Materials Project, and the Materials Project or the COD lists a sample in its space group.", "A distortion to a lower symmetry strains the crystal by up to 0.8%, which is averaged out in the structure that is given."]}, "run_times": {"relaxation_and_ground_state": ["r²SCAN single point, 22 runs: from 8 s (5 atoms, 512 k-points, light settings) to 78 s (10 atoms, 256 k-points, spin-polarised, light settings) on 4 vCPUs (AMD EPYC), summing to 16 min.", "r²SCAN single point, 7 runs (spin-polarised): from 20 s (10 atoms, 288 k-points, light settings) to 2.2 min (20 atoms, 400 k-points) on 16 vCPUs (AMD EPYC), summing to 6.9 min.", "r²SCAN relaxation (5 atoms, 400 k-points, spin-polarised, 7 steps): 89 s on 4 vCPUs (AMD EPYC).", "r²SCAN relaxation, 10 runs (spin-polarised): from 40 s (5 atoms, 972 k-points, 5 steps) to 4.2 min (20 atoms, 120 k-points, 8 steps) on 16 vCPUs (AMD EPYC), summing to 15 min.", "r²SCAN single point with band energies (5 atoms, 972 k-points, bands at 381 k-points, spin-polarised): 32 s on 16 vCPUs (AMD EPYC).", "r²SCAN single point with band energies (5 atoms, 972 k-points, bands at 16 k-points, spin-polarised): 76 s on 4 vCPUs (AMD EPYC).", "r²SCAN single point with density of states (5 atoms, 180 k-points, 1,440-point k-mesh for the density of states, spin-polarised): 15 s on 16 vCPUs (AMD EPYC).", "r²SCAN+SOC single point with density of states (5 atoms, 180 k-points, 1,440-point k-mesh for the density of states): 48 s on 16 vCPUs (AMD EPYC).", "Together these used 7.6 vCPU-hours."]}}